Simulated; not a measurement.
{"series": "Dopants on 1.39% of the S sites of wurtzite CdS (2.8×10²⁰ cm⁻³)", "what_changes": "the dopant", "about": "These values are gathered from the members' own records, and the series may have further members that aren't given here. A pair of members is compared in the methods that have both. The methods disagree on it if two put it in opposite orders, each by more than any stated margin, and it's otherwise too close to tell if one is within that margin. Signs are counted likewise. A percentage is null where the mean size is within the margin. Agreement between methods doesn't show that they're right.", "quantities": [{"quantity": "free electrons for each dopant, with holes negative", "methods_and_checks": ["Plane-wave PAW calculations in VASP 6.6.1 (our patched build) of ordered supercells with the undoped lattice, on r²SCAN's structures (with rVV10 in a layered host), with no spin–orbit coupling. Our own script unfolds their bands onto the host's."], "members": [{"member": "Cl", "r²SCAN": 1.0, "TASK": 1.0, "LAK": 1.0}, {"member": "Br", "r²SCAN": 1.0, "TASK": 1.0, "LAK": 1.0}, {"member": "I", "r²SCAN": 1.0, "TASK": 1.0, "LAK": 1.0}], "agreement": {"margin": 0.15, "all methods": {"on_each_member's_sign": {"agree": 3, "disagree": 0}, "on_each_pair's_order": {"agree": 0, "disagree": 0, "too_close_to_tell": 3}}, "TASK against r²SCAN": {"on_each_member's_sign": {"agree": 3, "disagree": 0}, "on_each_pair's_order": {"agree": 0, "disagree": 0, "too_close_to_tell": 3}, "mean_difference": 0.0, "mean_absolute_difference_as_percent_of_the_mean_size": 0.0, "mean_absolute_difference_in_changes_between_members_as_percent_of_their_mean_size": null}, "LAK against r²SCAN": {"on_each_member's_sign": {"agree": 3, "disagree": 0}, "on_each_pair's_order": {"agree": 0, "disagree": 0, "too_close_to_tell": 3}, "mean_difference": 0.0, "mean_absolute_difference_as_percent_of_the_mean_size": 0.0, "mean_absolute_difference_in_changes_between_members_as_percent_of_their_mean_size": null}}}, {"quantity": "the change in the gap between the host's band edges, at the undoped lattice, in eV", "methods_and_checks": ["Plane-wave PAW calculations in VASP 6.6.1 (our patched build) of ordered supercells with the undoped lattice, on r²SCAN's structures (with rVV10 in a layered host), with no spin–orbit coupling. Our own script unfolds their bands onto the host's. None of these functionals has the carriers' dynamical screening, which narrows a real doped crystal's gap, and only the hybrid has part of their exchange. The gap's narrowing by carriers missed our check: for Si in β-Ga₂O₃ and Zn in GaAs, HSE06 gave only about 12% of that inferred from measurements, and the meta-GGAs about 5%. For 11 isovalent dopants in tetrahedral hosts and In₂O₃, HSE06's change of gap, with the lattice free, always had the measured sign, and a median error of 0.02 eV, or 18% (15 to 34% in the meta-GGAs). It missed our check on the differences between one host's dopants. The array's shape matters. For 147 dopants in two shapes of cell, scaled to one concentration, r²SCAN's change of gap differed by a median of 0.012 eV (28% of it), and for one in ten by over 0.04 eV, or more than its own size. The edges are the host's own, at Γ and at Γ, and each is the mean of any states that the dopant splits, at one k-point of the cell. Its own states, a split-off one or another valley may lie further into the gap."], "members": [{"member": "Cl", "r²SCAN": -0.015, "TASK": -0.031, "LAK": -0.017}, {"member": "Br", "r²SCAN": -0.01, "TASK": -0.029, "LAK": -0.007}, {"member": "I", "r²SCAN": -0.001, "TASK": -0.024, "LAK": 0.006}], "agreement": {"margin": 0.01, "all methods": {"on_each_member's_sign": {"agree": 1, "disagree": 0, "too_close_to_tell": 2}, "on_each_pair's_order": {"agree": 0, "disagree": 0, "too_close_to_tell": 3}}, "TASK against r²SCAN": {"on_each_member's_sign": {"agree": 1, "disagree": 0, "too_close_to_tell": 2}, "on_each_pair's_order": {"agree": 0, "disagree": 0, "too_close_to_tell": 3}, "mean_difference": -0.0193, "mean_absolute_difference_as_percent_of_the_mean_size": null, "mean_absolute_difference_in_changes_between_members_as_percent_of_their_mean_size": null}, "LAK against r²SCAN": {"on_each_member's_sign": {"agree": 1, "disagree": 0, "too_close_to_tell": 2}, "on_each_pair's_order": {"agree": 1, "disagree": 0, "too_close_to_tell": 2}, "mean_difference": 0.00267, "mean_absolute_difference_as_percent_of_the_mean_size": null, "mean_absolute_difference_in_changes_between_members_as_percent_of_their_mean_size": null}}}, {"quantity": "the change in the gap once the lattice is free, in eV", "methods_and_checks": ["Plane-wave PAW calculations in VASP 6.6.1 (our patched build) of ordered supercells with the undoped lattice, on r²SCAN's structures (with rVV10 in a layered host), with no spin–orbit coupling. Our own script unfolds their bands onto the host's. None of these functionals has the carriers' dynamical screening, which narrows a real doped crystal's gap, and only the hybrid has part of their exchange. The gap's narrowing by carriers missed our check: for Si in β-Ga₂O₃ and Zn in GaAs, HSE06 gave only about 12% of that inferred from measurements, and the meta-GGAs about 5%. For 11 isovalent dopants in tetrahedral hosts and In₂O₃, HSE06's change of gap, with the lattice free, always had the measured sign, and a median error of 0.02 eV, or 18% (15 to 34% in the meta-GGAs). It missed our check on the differences between one host's dopants. The array's shape matters. For 147 dopants in two shapes of cell, scaled to one concentration, r²SCAN's change of gap differed by a median of 0.012 eV (28% of it), and for one in ten by over 0.04 eV, or more than its own size. The edges are the host's own, at Γ and at Γ, and each is the mean of any states that the dopant splits, at one k-point of the cell. Its own states, a split-off one or another valley may lie further into the gap. To that is added the undoped host's change of gap, in r²SCAN, under the strain that would free the doped cell."], "members": [{"member": "Cl", "r²SCAN": -0.027, "TASK": -0.043, "LAK": -0.028}, {"member": "Br", "r²SCAN": -0.025, "TASK": -0.044, "LAK": -0.022}, {"member": "I", "r²SCAN": -0.022, "TASK": -0.045, "LAK": -0.015}], "agreement": {"margin": 0.01, "all methods": {"on_each_member's_sign": {"agree": 3, "disagree": 0}, "on_each_pair's_order": {"agree": 0, "disagree": 0, "too_close_to_tell": 3}}, "TASK against r²SCAN": {"on_each_member's_sign": {"agree": 3, "disagree": 0}, "on_each_pair's_order": {"agree": 0, "disagree": 0, "too_close_to_tell": 3}, "mean_difference": -0.0193, "mean_absolute_difference_as_percent_of_the_mean_size": 78.4, "mean_absolute_difference_in_changes_between_members_as_percent_of_their_mean_size": null}, "LAK against r²SCAN": {"on_each_member's_sign": {"agree": 3, "disagree": 0}, "on_each_pair's_order": {"agree": 0, "disagree": 0, "too_close_to_tell": 3}, "mean_difference": 0.003, "mean_absolute_difference_as_percent_of_the_mean_size": 14.9, "mean_absolute_difference_in_changes_between_members_as_percent_of_their_mean_size": null}}}, {"quantity": "the Fermi level's depth into the conduction band, in eV", "methods_and_checks": ["Plane-wave PAW calculations in VASP 6.6.1 (our patched build) of ordered supercells with the undoped lattice, on r²SCAN's structures (with rVV10 in a layered host), with no spin–orbit coupling. Our own script unfolds their bands onto the host's. The rise of the absorption edge, or of the Fermi level over the valence edge, missed our check: for 10 donors in oxides and GaN, HSE06's was always above the measured one, by a median of 0.24 eV, or 82%, and the meta-GGAs' by 0.23 to 0.29 eV. It had the right order in 39 of the 41 pairs of one lab's samples that differ by over 0.05 eV. Between two shapes of cell, for 120 donors and acceptors in r²SCAN, the dopant's effect on the Fermi level differed by a median of 0.006 eV (2% of its depth), and for one in ten by over 0.04 eV (9%). Its effect on the mass differed by under 4% of the mass for nine in ten."], "members": [{"member": "Cl", "r²SCAN": 0.672, "TASK": 0.566, "LAK": 0.617}, {"member": "Br", "r²SCAN": 0.675, "TASK": 0.568, "LAK": 0.62}, {"member": "I", "r²SCAN": 0.676, "TASK": 0.57, "LAK": 0.622}], "agreement": {"margin": 0.03, "all methods": {"on_each_member's_sign": {"agree": 3, "disagree": 0}, "on_each_pair's_order": {"agree": 0, "disagree": 0, "too_close_to_tell": 3}}, "TASK against r²SCAN": {"on_each_member's_sign": {"agree": 3, "disagree": 0}, "on_each_pair's_order": {"agree": 0, "disagree": 0, "too_close_to_tell": 3}, "mean_difference": -0.106, "mean_absolute_difference_as_percent_of_the_mean_size": 15.8, "mean_absolute_difference_in_changes_between_members_as_percent_of_their_mean_size": null}, "LAK against r²SCAN": {"on_each_member's_sign": {"agree": 3, "disagree": 0}, "on_each_pair's_order": {"agree": 0, "disagree": 0, "too_close_to_tell": 3}, "mean_difference": -0.0547, "mean_absolute_difference_as_percent_of_the_mean_size": 8.1, "mean_absolute_difference_in_changes_between_members_as_percent_of_their_mean_size": null}}}, {"quantity": "the electrons' optical mass, in free electron masses", "methods_and_checks": ["Plane-wave PAW calculations in VASP 6.6.1 (our patched build) of ordered supercells with the undoped lattice, on r²SCAN's structures (with rVV10 in a layered host), with no spin–orbit coupling. Our own script unfolds their bands onto the host's. The masses missed our check against measured plasma energies: for 10 pairs of host and dopant, HSE06's median error was 32%, and the meta-GGAs' 19 to 34%. In HSE06, Mo in In₂O₃ got no mass, and counts as a miss. P in Ge was within 1%, Sn in In₂O₃ about 10% too light, C in GaAs 45% too heavy, and Nb in SrTiO₃ 65% too light. Two labs' masses for Al in ZnO themselves differ by a factor of 1.8. Between two shapes of cell, for 120 donors and acceptors in r²SCAN, the dopant's effect on the Fermi level differed by a median of 0.006 eV (2% of its depth), and for one in ten by over 0.04 eV (9%). Its effect on the mass differed by under 4% of the mass for nine in ten."], "members": [{"member": "Cl", "r²SCAN": 0.306, "TASK": 0.333, "LAK": 0.319}, {"member": "Br", "r²SCAN": 0.305, "TASK": 0.332, "LAK": 0.318}, {"member": "I", "r²SCAN": 0.305, "TASK": 0.331, "LAK": 0.317}], "agreement": {"margin": 0.02, "all methods": {"on_each_member's_sign": {"agree": 3, "disagree": 0}, "on_each_pair's_order": {"agree": 0, "disagree": 0, "too_close_to_tell": 3}}, "TASK against r²SCAN": {"on_each_member's_sign": {"agree": 3, "disagree": 0}, "on_each_pair's_order": {"agree": 0, "disagree": 0, "too_close_to_tell": 3}, "mean_difference": 0.0267, "mean_absolute_difference_as_percent_of_the_mean_size": 8.7, "mean_absolute_difference_in_changes_between_members_as_percent_of_their_mean_size": null}, "LAK against r²SCAN": {"on_each_member's_sign": {"agree": 3, "disagree": 0}, "on_each_pair's_order": {"agree": 0, "disagree": 0, "too_close_to_tell": 3}, "mean_difference": 0.0127, "mean_absolute_difference_as_percent_of_the_mean_size": 4.1, "mean_absolute_difference_in_changes_between_members_as_percent_of_their_mean_size": null}}}, {"quantity": "the electrons' optical mass over that of the undoped host's rigid bands with as many, less one, in %", "methods_and_checks": ["Plane-wave PAW calculations in VASP 6.6.1 (our patched build) of ordered supercells with the undoped lattice, on r²SCAN's structures (with rVV10 in a layered host), with no spin–orbit coupling. Our own script unfolds their bands onto the host's. Between two shapes of cell, for 120 donors and acceptors in r²SCAN, the dopant's effect on the Fermi level differed by a median of 0.006 eV (2% of its depth), and for one in ten by over 0.04 eV (9%). Its effect on the mass differed by under 4% of the mass for nine in ten."], "members": [{"member": "Cl", "r²SCAN": 1.0, "TASK": 1.0, "LAK": 1.0}, {"member": "Br", "r²SCAN": 0.0, "TASK": 0.0, "LAK": 1.0}, {"member": "I", "r²SCAN": 0.0, "TASK": 0.0, "LAK": 0.0}], "agreement": {"margin": 8.0, "all methods": {"on_each_member's_sign": {"agree": 0, "disagree": 0, "too_close_to_tell": 3}, "on_each_pair's_order": {"agree": 0, "disagree": 0, "too_close_to_tell": 3}}, "TASK against r²SCAN": {"on_each_member's_sign": {"agree": 0, "disagree": 0, "too_close_to_tell": 3}, "on_each_pair's_order": {"agree": 0, "disagree": 0, "too_close_to_tell": 3}, "mean_difference": 0.0, "mean_absolute_difference_as_percent_of_the_mean_size": null, "mean_absolute_difference_in_changes_between_members_as_percent_of_their_mean_size": null}, "LAK against r²SCAN": {"on_each_member's_sign": {"agree": 0, "disagree": 0, "too_close_to_tell": 3}, "on_each_pair's_order": {"agree": 0, "disagree": 0, "too_close_to_tell": 3}, "mean_difference": 0.333, "mean_absolute_difference_as_percent_of_the_mean_size": null, "mean_absolute_difference_in_changes_between_members_as_percent_of_their_mean_size": null}}}, {"quantity": "the rise of the vertical absorption edge with electrons, at the undoped lattice, in eV", "methods_and_checks": ["Plane-wave PAW calculations in VASP 6.6.1 (our patched build) of ordered supercells with the undoped lattice, on r²SCAN's structures (with rVV10 in a layered host), with no spin–orbit coupling. Our own script unfolds their bands onto the host's. None of these functionals has the carriers' dynamical screening, which narrows a real doped crystal's gap, and only the hybrid has part of their exchange. The rise of the absorption edge, or of the Fermi level over the valence edge, missed our check: for 10 donors in oxides and GaN, HSE06's was always above the measured one, by a median of 0.24 eV, or 82%, and the meta-GGAs' by 0.23 to 0.29 eV. It had the right order in 39 of the 41 pairs of one lab's samples that differ by over 0.05 eV."], "members": [{"member": "Cl", "r²SCAN": 0.745, "TASK": 0.623, "LAK": 0.686}, {"member": "Br", "r²SCAN": 0.753, "TASK": 0.628, "LAK": 0.699}, {"member": "I", "r²SCAN": 0.764, "TASK": 0.635, "LAK": 0.714}], "agreement": {"margin": 0.03, "all methods": {"on_each_member's_sign": {"agree": 3, "disagree": 0}, "on_each_pair's_order": {"agree": 0, "disagree": 0, "too_close_to_tell": 3}}, "TASK against r²SCAN": {"on_each_member's_sign": {"agree": 3, "disagree": 0}, "on_each_pair's_order": {"agree": 0, "disagree": 0, "too_close_to_tell": 3}, "mean_difference": -0.125, "mean_absolute_difference_as_percent_of_the_mean_size": 16.6, "mean_absolute_difference_in_changes_between_members_as_percent_of_their_mean_size": null}, "LAK against r²SCAN": {"on_each_member's_sign": {"agree": 3, "disagree": 0}, "on_each_pair's_order": {"agree": 0, "disagree": 0, "too_close_to_tell": 3}, "mean_difference": -0.0543, "mean_absolute_difference_as_percent_of_the_mean_size": 7.2, "mean_absolute_difference_in_changes_between_members_as_percent_of_their_mean_size": null}}}, {"quantity": "the lattice's mean linear strain over the dopants' density, in Å³", "methods_and_checks": ["r²SCAN in VASP 6.6.1 (our patched build): the stress of an ordered supercell, relaxed at the undoped lattice, over the host's stiffness. Against measured lattices, for 17 dopants in Si, Ge, diamond, GaAs, GaSb and two oxides, the median error in the strain over the dopants' density was 0.25 Å³, or 9%, with every sign right, which passed our check. In those oxides, Nb's in SrTiO₃ was 1% too large, and Sn's in In₂O₃ 37% too small. It has no layered host."], "members": [{"member": "Cl", "r²SCAN": 4.97}, {"member": "Br", "r²SCAN": 6.73}, {"member": "I", "r²SCAN": 9.24}]}, {"quantity": "the scattering potential for electrons, in eV Å³", "methods_and_checks": ["Plane-wave PAW calculations in VASP 6.6.1 (our patched build) of ordered supercells with the undoped lattice, on r²SCAN's structures (with rVV10 in a layered host), with no spin–orbit coupling. Our own script unfolds their bands onto the host's. The array folds host states near the conduction edge onto each other, and the dopant's self-consistent potential mixes them. The scattering potential is the root-mean-square matrix element between those that first become nearly level, about 0.46 eV from the edge and 0.31 Å⁻¹ apart, times the cell's volume. Where a second band is nearly level at the same wavevector, the mean includes the element with it too, which may be zero by symmetry. In the Born approximation the rate of scattering between them goes as its square. It isn't a mobility, and says nothing of scattering between other states. It's left out where the dopant mixes them strongly with further levels. It hasn't been checked against measurements."], "members": [{"member": "Cl", "r²SCAN": 140.0, "TASK": 180.0, "LAK": 170.0}, {"member": "Br", "r²SCAN": 130.0, "TASK": 170.0, "LAK": 150.0}, {"member": "I", "r²SCAN": 110.0, "TASK": 160.0, "LAK": 130.0}], "agreement": {"margin": 10.0, "all methods": {"on_each_member's_sign": {"agree": 3, "disagree": 0}, "on_each_pair's_order": {"agree": 1, "disagree": 0, "too_close_to_tell": 2}}, "TASK against r²SCAN": {"on_each_member's_sign": {"agree": 3, "disagree": 0}, "on_each_pair's_order": {"agree": 1, "disagree": 0, "too_close_to_tell": 2}, "mean_difference": 43.3, "mean_absolute_difference_as_percent_of_the_mean_size": 34.2, "mean_absolute_difference_in_changes_between_members_as_percent_of_their_mean_size": 33.3}, "LAK against r²SCAN": {"on_each_member's_sign": {"agree": 3, "disagree": 0}, "on_each_pair's_order": {"agree": 2, "disagree": 0, "too_close_to_tell": 1}, "mean_difference": 23.3, "mean_absolute_difference_as_percent_of_the_mean_size": 18.4, "mean_absolute_difference_in_changes_between_members_as_percent_of_their_mean_size": 33.3}}}]}